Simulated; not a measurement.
{"formula": "Ti4AgIn3", "space_group": "I4/mmm", "property": "Bader charges", "method": {"name": "r²SCAN, with Bader's analysis of the density", "program": "our DFT code", "known_error": "In our tests on over 100 crystals, our DFT code's and VASP's mean charges of an element differed by 0.01 e in the median, and by about 0.3 e at most, in perchlorates, where our DFT code's match a calculation with all the electrons."}, "notes": ["Sites are numbered by element in the order of the structure's list, and are given only where an element's atoms differ by 0.05 e or more.", "A Bader charge is not an oxidation state: in a salt it's usually smaller, and in an alloy it also counts how the atoms share the space.", "Our own script averages the atoms' charges, and gives any maximum of the density on a bond between two like atoms of a non-metal or metalloid to those atoms.", "Electrons between the atoms, as in an electride, count as an atom's unless the density has a maximum there.", "The remaining notes are on the crystal's structure and ground state.", "r²SCAN can give a metal moments that are too large, or that the real one lacks, and can choose the wrong order."], "values": {"mean_charges_e": {"Ti": 0.95, "Ag": -1.22, "In": -0.86}, "charges_of_unlike_sites_e": {"In1": -0.78, "In2": -0.9}, "mean_basin_volumes_Å3": {"Ti": 13.6, "Ag": 23.1, "In": 24.2}}, "structure": {"cell": {"a": 4.162, "c": 17.341}, "sites": [["Ti", "8g", 0, 0.5, 0.1224], ["Ag", "2a", 0, 0, 0], ["In", "2b", 0, 0, 0.5], ["In", "4e", 0, 0, 0.2498]], "relaxed_in": "r²SCAN", "starting_structure": "a calculated one from the Alexandria database"}, "ground_state": {"method": "r²SCAN", "program": "our DFT code", "energy_above_hull_meV_per_atom": 0, "magnetic_order": "antiferromagnetic"}, "run_times": {"this_property": ["Our DFT code, r²SCAN single point with Bader charges, 2 runs (8 atoms, 576 k-points, spin-polarised): 64 s to 3.3 min each on 4 vCPUs (AMD EPYC)."]}}